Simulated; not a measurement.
{"film": "amorphous In–Zn oxide (In:Zn = 1:1)", "defect": "one added H", "method": "Plane-wave PAW DFT in VASP 6.6.1, with the potentials In_d, Ga_d_GW, Zn, O and H, at 450 eV, in a periodic amorphous cell of about 72 metal atoms, made self-consistent at the one k-point (¼, ¼, ¼). Each run begins with a rough one in PBEsol, which in a charged cell gives a BRMIX warning, as it starts from neutral atoms. Every run is a single point at a structure that r²SCAN relaxed in our DFT code, in a cell that a learned potential had quenched. A defect's structure is a minimum from a search about one site. It needn't be the lowest there, nor its charge the stable one. The cell has one defect for about 100 O, and a uniform background cancels any charge. Its O are matched to the perfect film's by the least movement, which also names any vacant site, and a distance from the defect is from the nearest of that site and its H. r²SCAN and LAK are meta-GGAs, and HSE06 is a screened hybrid. A shift is a core electron's binding energy, as XPS sees it, less its element's mean in the perfect cell. An initial-state shift has no hole, and is that of the depth of r²SCAN's 1s level, for the metals too. A shift with the hole comes from the cost in total energy of taking an electron from one atom's O 1s, In 3d, Ga 2p or Zn 2p shell and out of the cell, while the valence electrons relax, without spin, and the atoms and the other core electrons are held. That cost less the 1s level's depth is set against its mean over eight O, or two atoms of that metal, drawn at random from the perfect cell, and the difference is added to the initial-state shift. A defect's cell is aligned with the perfect one on the levels of the half of the atoms that lie furthest from the defect. The atoms described are any hydroxyl's O, the nearest metal to any H on metal and, where electrons are trapped, the nearby metal or pair of metals whose spheres gain most s electrons in r²SCAN. Beside an H, those must also match the metals that hold the electrons in our DFT code. If that leaves no O or no metal, the most changed one is added, which is that within 4 Å whose 1s level the defect moves most, up or down. In, Ga and Zn count as bonded to O within 2.65, 2.35 and 2.5 Å, and to H within 2.45, 2.2 and 2.25, and H to O within 1.3.", "film's_making": "The film is modelled by 7 cubic, periodic and stoichiometric cells of 162 atoms, with no surface and no hydrogen of their own. A learned potential cooled each from a melt, at 10 K/ps from 1,900 to 700 K, at no pressure. 5 more of this film's cells were dropped for beginning to crystallise. r²SCAN relaxed the cells to zero pressure, though a cube keeps a shear stress of about 1 GPa, and aged them: it put a vacancy (neutral, and +2) or a proton at each O, or a hydride beside each metal atom, relaxed, undid that and relaxed again, and kept any form that was over 0.04 eV lower with no O–O or metal–metal bond. A wider search can still find lower ones. A sputtered or ALD film isn't made so, and its structure may differ.", "known_errors": "An initial-state shift can have the wrong sign beside a defect: in our first 450 or so defects, r²SCAN's hole added 0.4 to 1.0 eV at a hydroxyl, and took 0.3 to 1.0 eV from a metal with trapped electrons, 0.2 ± 0.1 from a hydride's metal and 0.1 ± 0.2 from an O beside a vacancy. Beside a charged defect that was alone, with no free carriers, the shifts would be roughly 0.2 eV higher for each positive charge and lower for each negative one, which can be 100% of them, and that isn't added. The few drawn atoms leave the zero of the shifts with a hole unsure by about 0.04 eV, or 8% of a shift of 0.5 eV. In five defects' cells, a cutoff of 600 eV or four k-points moved r²SCAN's shifts by at most 0.01 eV, or 2% of their mean size. Between gases, such shifts were within about 5% of those of PySCF with all electrons, though each metal had only two or three gases. No larger cell was tried, and no second code has repeated a film.", "lab_check": "Against hydroxyls' measured O 1s shifts in eight crystalline hydroxides and oxyhydroxides, r²SCAN's were 14% (0.16 eV) off on average, mostly too small, which passes our bar of 25%. LAK's and HSE06's were 12% off. In amorphous InGaZnO₄, ZnGa₂O₄ and ZnAl₂O₄, seven separations of O 1s from a metal's line, less the same in that metal's own oxide, were 92% (0.23 eV) off in r²SCAN, which misses that bar, though the sources themselves scatter by 0.1 to 0.3 eV. The shifts of metal–metal bonds in GaSe and InSe had the right sign and were 33% too small, but are too few for a test. No shift at a vacancy or a hydride was checked.", "series": "XPS shifts: added H atoms in amorphous In–Zn oxide (In:Zn = 1:1)", "cell": {"name": "cell 4, site 109", "atoms_with_no_defect": "In36 Zn36 O90", "side_Å": 12.76, "film's_density_g/cm³": 6.32}, "charge": "−1", "hydrogen_is": "H on metal", "atoms_within_4_Å_of_the_defect_or_described_below,_by_their_numbers_in_this_cell,_xyz_in_Å": "H 162: 0.00 0.00 0.00; Zn 62: -0.92 0.20 1.35; In 2: 1.27 -1.46 0.08; Zn 69: -1.87 -1.15 -1.01; O 157: 2.39 0.40 0.17; O 103: -0.41 2.20 1.16; O 105: -1.90 0.75 -1.51; O 127: -0.27 -2.35 -1.05; Zn 56: 1.51 1.88 1.13; O 87: -2.38 -1.07 0.85; In 18: -0.75 2.44 -1.03; O 130: 0.46 -1.78 2.18; In 20: 2.26 0.72 -2.16; O 109: 2.12 -1.41 -1.96; O 122: 0.16 0.21 -3.23; O 93: 1.24 2.50 -1.89; O 78: -1.39 0.21 3.26; O 154: 2.14 1.03 2.85; Zn 66: 1.93 -0.90 3.11; In 3: 0.34 -1.93 -3.29; Zn 61: -1.16 -1.73 3.40", "about_this_form": ["This form came from a search for H on metal, which usually isn't the lowest at this charge: in r²SCAN a hydroxyl beside a metal–metal bond is often lower."], "atoms": [{"line": "O 1s of atom 157", "is": "the most changed O within 4 Å", "neighbours_(and_how_many_O_each_metal_has)": "Zn at 1.96 Å (4 O), Zn at 1.98 Å (4 O), In at 2.17 Å (5 O), In at 2.35 Å (6 O)", "from_the_defect_Å": 2.43, "in_the_perfect_film": "Zn at 2.00 Å (4 O), Zn at 2.04 Å (4 O), In at 2.11 Å (5 O), In at 2.29 Å (5 O)", "moved_from_there_Å": 0.24, "initial-state_shift_in_r²SCAN_eV": -0.08, "of_which_the_change_from_the_perfect_film_eV": -0.5, "shift_with_the_hole_eV": {"r²SCAN": -0.13, "LAK": -0.14, "HSE06": -0.14}}, {"line": "Zn 2p of atom 62", "is": "the nearest metal to an H on metal", "neighbours": "O at 1.97, 2.00 and 2.07 Å; H at 1.65 Å; nearest metal Zn at 2.67 Å", "from_the_defect_Å": 1.65, "in_the_perfect_film": "O at 1.97, 2.00, 2.05, 2.17 and 2.26 Å; nearest metal Zn at 2.47 Å", "moved_from_there_Å": 0.89, "initial-state_shift_in_r²SCAN_eV": 0.6, "of_which_the_change_from_the_perfect_film_eV": 0.62, "shift_with_the_hole_eV": {"r²SCAN": 0.23, "LAK": 0.22, "HSE06": 0.19}}], "other_atoms_within_4_Å": {"columns": "the atom (and its neighbours), its distance from the defect in Å, its initial-state shift in r²SCAN, and the change in that from the perfect film, in eV", "rows": ["In 2 (5 O and 1 H, was 5 O) 1.94 0.12 -0.22", "Zn 69 (4 O) 2.42 -0.61 -0.09", "O 103 (InZn3) 2.53 0.21 0.07", "O 105 (In3Zn, was In2Zn2) 2.53 -0.57 -0.29", "O 127 (In3Zn) 2.59 -0.25 -0.36", "Zn 56 (4 O) 2.66 0.15 0.21", "O 87 (InZn2, was InZn3) 2.75 -0.54 0.07", "In 18 (6 O) 2.76 -0.23 0.04", "O 130 (InZn3) 2.85 0.28 0.06", "In 20 (6 O, was 5 O) 3.20 0.12 -0.14", "O 109 (In4) 3.22 0.34 -0.20", "O 122 (In4, was In3) 3.24 -0.29 -0.05", "O 93 (In4) 3.37 -0.34 -0.10", "O 78 (InZn3) 3.56 0.15 0.29", "O 154 (InZn3, was InZn2) 3.71 0.12 0.28", "Zn 66 (4 O) 3.77 0.25 0.25", "In 3 (6 O) 3.83 -0.15 -0.11", "Zn 61 (4 O, was 5 O) 3.99 0.25 0.28"]}, "initial-state_shifts_in_r²SCAN_of_the_cell's_90_O": {"mean_change_from_the_perfect_film_of_the_11_within_4_Å_eV": -0.07, "greatest_eV": {"here": 0.67, "at_the_same_sites_in_the_perfect_film": 0.67}, "number_over_+0.8_eV": {"here": 0, "at_the_same_sites_in_the_perfect_film": 0}}, "rough_addition_to_the_shifts_beside_the_defect_if_it_were_alone,_with_no_background_or_free_carriers,_as_a_point_charge_in_the_film's_calculated_static_permittivity_eV": -0.18, "mean_seconds_for_one_hole_on_16_vCPUs,_with_the_last_two_starting_from_r²SCAN's_orbitals": {"the start in PBEsol": 229, "r²SCAN": 494, "LAK": 494, "HSE06": 2201}, "run_times": ["r²SCAN ground state, with core levels and field gradients, in VASP, 2 runs (162 to 163 atoms): 439 to 990 s each on 16 vCPUs (Intel Xeon).", "single points with a core hole in r²SCAN, then LAK, then HSE06, in VASP, 2 runs (163 atoms): 3,379 to 3,458 s each on 16 vCPUs (AMD EPYC).", "LAK ground state, with core levels and field gradients, in VASP (163 atoms): 879 s on 16 vCPUs (Intel Xeon).", "HSE06 ground state, with core levels and field gradients, in VASP (163 atoms): 2,647 s on 16 vCPUs (AMD EPYC)."]}